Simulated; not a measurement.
{"formula": "BaMg(CO3)2", "space_group": "R-3m", "property": "elastic stiffness", "method": {"name": "r²SCAN, from the stresses under strains of about 1% with the atoms relaxed, at 0 K", "program": "dft", "known_error": "In our tests of r²SCAN on semiconductors and insulators without moments, the bulk modulus was typically 6% from the measured one (167 crystals), and the shear modulus 4%, mostly too high (57)."}, "notes": ["The constants are the independent ones, in Voigt's notation, with x along a and y in the plane of a and b.", "The first three moduli are a polycrystal's, as Hill's means of Reuss's and Voigt's bounds, and they give the sound speeds and the Debye temperature. The hydrostatic bulk modulus is a single crystal's, in the limit of zero pressure. The minimum conductivity is Cahill's estimate of what vibrations alone would carry in the same solid fully disordered, at high temperature, and isn't the crystal's.", "An elastically stable crystal can still have unstable vibrations.", "The remaining notes are on the crystal's structure and ground state.", "The gap in r²SCAN is typically 20 to 30% too narrow, by our tests."], "caution": "Some of these results are doubtful; see the notes after them.", "values": {"bulk_modulus_GPa": 81.4, "shear_modulus_GPa": 36.9, "young_modulus_GPa": 96.1, "poisson_ratio": 0.3, "elastically_stable": true, "elastic_constants_GPa": {"C11": 204, "C12": 66.2, "C13": 43.1, "C33": 89.0, "C44": 18.9, "C14": 9.1}, "density_g_per_cm3": 3.86, "hydrostatic_bulk_modulus_GPa": 73.7, "bulk_modulus_bounds_GPa": [73.7, 89.1], "shear_modulus_bounds_GPa": [29.4, 44.3], "universal_anisotropy_index": 2.7, "bulk_over_shear_modulus": 2.21, "young_moduli_along_x_y_z_GPa": [165, 165, 75.2], "linear_compressibilities_along_x_y_z_per_TPa": [2.26, 2.26, 9.05], "longitudinal_sound_speed_km_per_s": 5.82, "transverse_sound_speed_km_per_s": 3.09, "mean_sound_speed_km_per_s": 3.45, "debye_temperature_K": 448, "minimum_lattice_thermal_conductivity_W_per_m_K": 1.3}, "measured": ["Measured on BaMg(CO3)2 (R-3c): bulk modulus 66.2 GPa (single crystal, single-crystal X-ray diffraction in a diamond-anvil cell).", "Measured on BaMg(CO3)2 (norsethite): density 3.838 g/cm³ (298 K, X-ray cell volume).", "Measured on BaMg(CO3)2 (norsethite): density 3.84 g/cm³ (calculated from X-ray cell).", "Measured on BaMg(CO3)2 (norsethite, R32): density 3.838 g/cm³ (298 K, X-ray)."], "structure": {"cell": {"a": 5.034, "c": 16.578}, "sites": [["Ba", "3a", 0, 0, 0], ["Mg", "3b", 0, 0, 0.5], ["C", "6c", 0, 0, 0.2404], ["O", "18h", 0.1471, 0.8529, 0.2426]], "relaxed_in": "r²SCAN", "starting_structure": "a calculated one from the Materials Project"}, "ground_state": {"method": "r²SCAN", "program": "dft", "energy_above_hull_meV_per_atom": 2, "magnetic_order": "none"}, "notes_on_the_results": {"notes": ["The crystal is so anisotropic that its polycrystal's shear modulus, and what follows from that, is only a rough guide."]}, "run_times": {"this_property": ["r²SCAN relaxation in a fixed cell for the elastic constants, 4 runs (10 atoms, 196 k-points): from 8 s to 12 s (both of those: 4 steps) on 16 vCPUs (AMD EPYC), summing to 39 s.", "r²SCAN relaxation in a fixed cell for the elastic constants (10 atoms, 196 k-points, 1 step): 7 s on 4 vCPUs (AMD EPYC).", "Together these used 11 vCPU-minutes."]}}